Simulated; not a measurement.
{"formula": "Nb6SI9", "space_group": "P-1", "property": "band gap", "method": {"name": "HSE06, without phonons or spin–orbit coupling", "program": "dft", "known_error": "In our one test on a magnet of a 4d or 5d metal HSE06's gap was about 2 eV wider than the measured one, and in 44 magnetic insulators of 3d metals it missed by 0.7 eV on average."}, "notes": ["The least direct gap is taken within one spin.", "Spin–orbit coupling, which is left out, may narrow this gap.", "In our tests on 207 iodides, it took 0.2 eV off the gap in the median, and up to 0.5.", "HSE06's band edges were sought on its k-mesh, at points where the ground state's bands lie at or near their edges, and where its own levels pointed to a narrower gap. So a place that symmetry doesn't fix is usually taken from those bands, and is only rough.", "An atomic sphere holds only a third to three quarters of a 4d or 5d ion's spin.", "Coordinates of k are in the reciprocal axes of the conventional cell.", "The remaining notes are on the crystal's structure and ground state.", "r²SCAN+rVV10 can choose the wrong magnetic order, or give one to a crystal that really has none."], "structure": {"cell": {"a": 10.022, "b": 10.517, "c": 11.688, "alpha": 105.46, "beta": 104.46, "gamma": 112.39}, "sites": [["Nb", "2i", 0.0207, 0.3508, 0.4092], ["Nb", "2i", 0.1036, 0.4738, 0.6757], ["Nb", "2i", 0.2365, 0.6563, 0.527], ["Nb", "2i", 0.3163, 0.9856, 0.9271], ["Nb", "2i", 0.3902, 0.759, 0.9616], ["Nb", "2i", 0.4759, 0.0561, 0.1865], ["S", "2i", 0.2585, 0.745, 0.7495], ["I", "2i", -0.0024, 0.921, 0.7714], ["I", "2i", 0.1026, 0.8396, 0.4604], ["I", "2i", 0.1505, 0.5084, 0.2573], ["I", "2i", 0.1673, 0.8076, 0.058], ["I", "2i", 0.2445, 0.4425, 0.906], ["I", "2i", 0.3318, 0.4413, 0.5771], ["I", "2i", 0.361, 0.2495, 0.1183], ["I", "2i", 0.4224, 0.1579, 0.777], ["I", "2i", 0.4502, 0.14, 0.4309]], "relaxed_in": "r²SCAN+rVV10", "starting_structure": "a calculated one from the Materials Project"}, "values": {"band_gap_eV": 1.05, "gap_type": "indirect, but nearly direct", "valence_top_at": "zone-boundary point k = (0.5, 0, −0.5)", "conduction_bottom_at": "near k = (−0.06, 0.2, 0.31)", "least_direct_gap_eV": 1.07, "least_direct_gap_at": "zone-boundary point k = (0.5, 0, −0.5)", "band_gap_with_spin_orbit_eV": null, "sizes_of_the_largest_moments_within_atomic_spheres_μB": {"Nb": 0.64}}, "ground_state": {"method": "r²SCAN+rVV10", "program": "dft", "energy_above_hull_meV_per_atom": 0, "band_gap_eV": 0.56, "band_gap_with_spin_orbit_eV": 0.5, "magnetic_order": "ferrimagnetic"}, "notes_on_the_results": {"notes": ["Both edges belong to the spin of the negative moments.", "HSE06 with spin–orbit coupling isn't set up here for magnets. The change that the coupling makes in r²SCAN+rVV10 would leave a gap of 0.99 eV, but what it does to this partly filled shell there needn't hold in HSE06.", "The remaining notes are on the crystal's structure and ground state.", "Its opposed Nb moments are equal, as in an antiferromagnet, and it counts as ferrimagnetic only because no symmetry relates their sites."]}, "run_times": {"this_property": ["HSE06 single point with band energies (32 atoms, 8 k-points, bands at 3 k-points, spin-polarised): 2.4 min on 32 vCPUs (AMD EPYC).", "PBEsol+U single point, 2 runs (32 atoms, 8 k-points, spin-polarised): 17 to 25 s each on 16 vCPUs (AMD EPYC).", "PBEsol+U search for the lowest filling of the orbitals (32 atoms, 8 k-points, spin-polarised, light settings): 69 s on 16 vCPUs (AMD EPYC).", "HSE06 single point (32 atoms, 8 k-points, spin-polarised): 98 s on 32 vCPUs (AMD EPYC).", "Together these used 2.6 vCPU-hours."]}}